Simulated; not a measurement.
{"formula": "NaPrTe2", "space_group": "Fd-3m", "property": "surface energy and band edges", "of": {"face": "(2 1 0)", "termination": "Pr0.5Te0.5 (out of NaPrTe2), with NaPr0.5Te1.5 (out of NaPrTe2) at 1.43 Å and NaPrTe2 at 2.86 Å beneath it as cut"}, "method": {"name": "r²SCAN+rVV10 on a slab, with HSE06 for the band edges that are marked so", "program": "our DFT code", "known_error": "In our tests on ten faces, ionisation energies were on average 0.4 eV off in HSE06 and 0.8 in r²SCAN, and up to 1.1 and 1.7 too low (MgO), and seven faces' affinities 0.3 and 0.4 eV off on average, and up to 0.9 and 1.2; the surface energy is untested."}, "notes": ["The cut isn't flat, but goes round some atoms.", "The cut breaks 9.7 Na–Te (3.24 Å) and 5.4 Pr–Te (3.20 Å) bonds per nm², for the two new faces together.", "The band edges leave out the 4f levels of Pr, which may really lie in the gap and set the ionisation energy or the affinity.", "The slab is bare and stoichiometric. A learned potential (PET-OMat) chose its cut and starting positions, from which r²SCAN+rVV10 relaxed it, with its middle held. A reconstruction may have been missed.", "The remaining notes are on the crystal's structure and ground state.", "Pr is calculated as trivalent, with its 4f electrons held in the core, so their moment and levels are left out. Its PAW file is pslibrary's, regenerated with an added f projector that was set by agreement with VASP.", "The gap in r²SCAN+rVV10 is typically 20 to 30% too narrow, by our tests.", "With spin–orbit coupling a gap in r²SCAN+rVV10 is usually too narrow, so it needn't be nearer the real one than the gap without.", "The ground state's values with spin–orbit coupling are our DFT code's without it, plus the changes that VASP finds in r²SCAN, since our DFT code can't add it with our PAW files that hold 4f electrons in the core."], "caution": "The crystal's structure or ground state is in some doubt; see the notes after the results.", "values": {"surface_energy_J_per_m2": 0.69, "ionisation_energy_eV": 4.36, "electron_affinity_eV": 3.07, "ionisation_energy_hse06_eV": 4.53, "electron_affinity_hse06_eV": 2.9, "gap_at_face_eV": 1.29, "tensile_surface_stress_averaged_over_directions_N_per_m": 0.1, "outer_atoms_move_out_from_slab_middle_A": {"Te": 0.1, "Pr": -0.17}}, "structure": {"origin_choice": 2, "cell": {"a": 12.869}, "sites": [["Na", "16c", 0, 0, 0], ["Pr", "16d", 0.5, 0.5, 0.5], ["Te", "32e", 0.2516, 0.2516, 0.2516]], "relaxed_in": "r²SCAN+rVV10", "starting_structure": "a measured one from the Crystallography Open Database", "slab": {"atoms": 96, "thickness_A": 17.3, "surface_cell": {"a": 12.87, "b": 15.76, "gamma": 114.1}}}, "ground_state": {"method": "r²SCAN+rVV10", "program": "our DFT code", "energy_above_hull_meV_per_atom": 0, "magnetic_order_without_4f_moments": "none"}, "notes_on_the_results": {"notes": ["The values leave out spin–orbit coupling, which takes the crystal's gap from 1.29 to 1.00 eV, and can move both band edges.", "Another cut of this face gives 0.62 J/m².", "The remaining notes are on the crystal's structure and ground state.", "The ground state's band edges weren't searched for again with spin–orbit coupling, so its gap with that may be too wide."]}, "run_times": {"this_property": ["The learned potential PET-OMat, first guess at the structure, which DFT may not use (16 atoms): 7 s on 4 vCPUs (Intel Xeon).", "The learned potential PET-OMat, screening and relaxations of candidate slabs, 4 runs (at most 128 atoms): from 56 s to 3.9 min (both of those: 1 face) on 16 vCPUs (AMD EPYC), summing to 8.2 min.", "Our DFT code, r²SCAN+rVV10 relaxation in a fixed cell, 8 runs (cell with vacuum): from 20 s (32 atoms, 4 k-points, 4 steps) to 3.9 min (96 atoms, 4 k-points, 5 steps) on 16 vCPUs, summing to 15 min.", "Our DFT code, r²SCAN+rVV10 single point, 23 runs: from 8 s (32 atoms, 9 k-points, cell with vacuum) to 12 min (96 atoms, 18 k-points, cell with vacuum) on 16 vCPUs, summing to 61 min.", "Our DFT code, r²SCAN+rVV10 single point, 4 runs: from 21 s (16 atoms, 36 k-points) to 33 s (16 atoms, 42 k-points) on 4 vCPUs (AMD EPYC), summing to 1.8 min.", "Our DFT code, r²SCAN+rVV10 single point with band energies, 4 runs (cell with vacuum): from 32 s (48 atoms, 9 k-points, bands at 8 k-points) to 6.3 min (96 atoms, 8 k-points, bands at 9 k-points) on 16 vCPUs (AMD EPYC), summing to 14 min.", "Our DFT code, r²SCAN+rVV10 single point with band energies, 2 runs (16 atoms, bands at 1 k-point): 11 s (16 k-points) and 12 s (3×3×3 k-mesh) on 4 vCPUs (AMD EPYC).", "Our DFT code, HSE06 single point, 2 runs: 49 s (16 atoms, 3×3×3 k-mesh) and 13 min (32 atoms, 4 k-points, cell with vacuum) on 16 vCPUs (AMD EPYC).", "Our DFT code, HSE06 single point, 3 runs (64 atoms, cell with vacuum): from 7.5 min (1 k-point) to 56 min (2 k-points) on 32 vCPUs, summing to 72 min.", "Together these used 68 vCPU-hours.", "These runs were for 7 cuts of its faces together."]}}